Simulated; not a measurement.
{"property": "binding of a point defect to a dislocation", "host": "BAs", "host_structure": "zinc-blende", "dislocation": "30° Shockley partial", "burgers_vector": "1/6⟨112⟩, 1.95 Å long", "line": "⟨110⟩", "glide_plane": "{111}", "core": "B core", "form": "glide set, with its core atoms paired along the line", "defect": "Ti in place of B", "series": ["Substitutes for B, and its vacancy, at the 30° Shockley partial (B core) in BAs, by defect", "Ti in place of B at the dislocations of BAs, by dislocation"], "definition": "The defect's energy in the perfect crystal less that at its best place found at the core, each over the same cell without it, so that a positive value means attraction. The defect is defined by the atoms added and removed, and may take any shape. The main value has the Fermi level at the middle of each method's own gap, and on each side the charge that HSE06 makes stable there, among those found. The cores' own bands keep their filling.", "cell": "A periodic cell of 576 atoms, 13.5 Å long along the line, has two straight dislocations of opposite sign, joined by a ribbon of intrinsic stacking fault. Each lies 16 Å from the nearest other, and the cell was strained to cancel its mean stress, except along the line. The two cores are chemically unlike, and can carry opposite charges, which shifts each one's electrostatic potential. One dislocation takes the defect.", "method": "Plane-wave PAW DFT in our DFT code, at 0 K, with no vibrations or spin–orbit coupling. Every run has a cutoff of 330 eV (the middle of its fade, and below the program's default for many elements), with our DFT code's larger frozen core for As, and Gaussian smearing of 0.01 eV. r²SCAN relaxed the structures, at its own lattice. The values in HSE06 and a dielectric-dependent r²SCAN hybrid (10.7% exact exchange, which is 1/ε∞ in r²SCAN) are single points on those. Each supercell's energy follows our DFT code's search for lower electronic states, magnetic ones included. The reference is a perfect supercell of 576 atoms with the same length along the line. Forces are under 0.02 eV/Å, at the k-point (¼, ¼, ¼). Charged cells have Kumagai and Oba's correction, with r²SCAN's static permittivity (a mean of 9.4), and the two cells are aligned by the potential at the atoms farthest from the cores. A charge counts only where our own test finds its carriers bound to the defect, and not spread through the cell or along a core. A carrier that only a hybrid's own relaxation would trap is missed.", "search": "At the core the learned potential PET-MAD made 62 relaxations, from unlike sites and from random leaps. At each charge of the main search another learned potential relaxed 42 starts. DFT relaxed 12 structures: the lowest of those and some sites picked for their strain or bonding, and at other charges its own lowest and some with a bond opened. The perfect crystal was searched likewise, with 14 in DFT.", "known_errors": "This kind of calculation missed its small check against measurements. In Si, r²SCAN binds neutral O 44% and neutral B 90% more strongly than measured, and neutral Au 53% more weakly, though measurements average over sites. A weaker check of sites, mostly against images of nitride alloys, passed with 9 of 10: in eight cases in GaN, AlN and diamond (four from one experiment) r²SCAN puts the solute on the observed side of the core, as its size alone would, and in GaN it picks the dislocation that gathers more Al, but not the one that gathers more Mg. Binding energies in other hosts, and the charge levels, are unchecked. In 15 repeats, a cell with 1.8 times the atoms changed r²SCAN's binding by 0.025 eV (3%) on average, and by up to 0.08 eV (20%) for a charged dopant in GaAs. In 5, a longer line changed it by 0.016 eV (1%) on average. In 29 random cases, two searches from different seeds, one twice as wide and neither with exchanges of atoms, gave main values within 0.05 eV in 25. For a vacancy and an interstitial in SiC they differed by 0.6 and 0.7 eV (19 and 66%). In 6 cases the energy at some charge differed by over 0.1 eV, so the other charges and the levels are less sure. On 67 bindings in 14 semiconductors, r²SCAN in VASP differed by 0.024 eV (2%) on average, and at most by 0.18 eV (43%), for Cu in InP. That leaves out five in which VASP ended in another spin state, and those in which it gave no value. In 58 tests of r²SCAN, PBEsol and RPBE on small cells, these settings gave forces within 0.5% of those at 600 eV with the default cores.", "doubts": ["A charged defect's binding here includes the electrostatic potential of a charged line, which depends on the distance to the other core, and in a real crystal on its screening.", "Some of these results are doubtful; see the notes after them."], "charge": {"at_the_core": 1, "in_the_perfect_crystal": 0}, "binding_energy_eV": {"r²SCAN": 2.17, "HSE06": 2.11, "dielectric-dependent r²SCAN hybrid": 2.08}, "agreement": "All find attraction. They span 0.09 eV, or 4% of their mean size.", "by_charge": {"+2": {"r²SCAN at the core": "not calculated", "r²SCAN in the perfect crystal": "3 B + 6 As at 2.22–2.64 Å, 1.0 μB, and metastable, as freeing carriers to a band gains 0.31 eV"}, "+1": {"r²SCAN at the core": "3 B + 4 As at 2.14–2.62 Å, 0.0 μB", "r²SCAN in the perfect crystal": "4 As + 3 B at 2.33–2.79 Å, 0.0 μB", "binding_eV": {"r²SCAN": 2.39, "HSE06": 2.5}}, "0": {"r²SCAN at the core": "2 B + 4 As at 2.19–2.63 Å, 1.0 μB", "r²SCAN in the perfect crystal": "4 As at 2.37 Å, 1.0 μB", "binding_eV": {"r²SCAN": 1.71, "HSE06": 1.64}}, "−1": {"r²SCAN at the core": "changes the other dislocation's bonds, probably by passing carriers to it", "r²SCAN in the perfect crystal": "3 B + 6 As at 2.21–2.60 Å, 2.0 μB"}, "−2": {"r²SCAN at the core": "not calculated", "r²SCAN in the perfect crystal": "3 B + 6 As at 2.17–2.60 Å, 1.0 μB, and metastable, as freeing carriers to a band gains 0.17 eV"}}, "charge_levels": {"about": "Transitions between the charges that count, in eV above the perfect crystal's valence edge, so with no shallow, hydrogen-like ones. HSE06 has only the charges that r²SCAN makes stable, or nearly so, in or near its gap, at the core or in the crystal. The core's are given only within the window in which the clean core stays neutral, as judged by the clean array's bands and by opening a bond to trap two carriers.", "r²SCAN": {"crystal's_gap": 1.4, "in_the_perfect_crystal": {"+1/0": 0.48, "0/−1": 0.94}, "window": [0.11, 0.7], "at_the_core": "none found", "binding_eV_with_the_Fermi_level_at_the_window's_ends": [2.39, 2.17]}, "HSE06": {"crystal's_gap": 1.84, "in_the_perfect_crystal": {"+1/0": 0.53, "0/−1": 1.4}, "window": [0.12, 1.16], "at_the_core": "none found", "binding_eV_with_the_Fermi_level_at_the_window's_ends": [2.5, 1.87]}}, "by_place": {"about": "r²SCAN's binding at each unlike place that it relaxed, with the charge 0 there and in the perfect crystal. It leaves out 2 where the defect didn't hold that charge or the other dislocation changed, which may be lower.", "columns": ["x from the core's middle (Å)", "y", "the clean site's volume (% over the crystal's)", "nearest atoms", "binding (eV)"], "rows": [[0.6, 0.7, -7.4, "2 B + 4 As at 2.19–2.63 Å", 1.71], [1.5, -2.4, 6.6, "4 As at 2.37–2.43 Å", 1.43], [-8.7, 8.5, 0.0, "4 As at 2.37 Å", 0.02, "between the dislocations"]]}, "structures_in_r²SCAN": {"about": "Of the main states. Atoms are given in Å from the guest, with z along the line, and at the core y normal to {111}. The crystal's nearest neighbours are 2.07 Å apart. A Löwdin charge depends on its basis, and suits only a comparison of the two places.", "clean_core": {"period_ang": 6.77, "in_6.77_ang_of_line": {"rings_of_3_4_5_or_7_atoms": {"5": 3}, "atoms_without_their_four_usual_neighbours": {"B bonded to 3 As and 1 B": 2}}, "shortest_and_longest_bonds_ang": {"B–As": [2.0, 2.19], "B–B": [1.82, 1.82]}, "least_and_greatest_bond_angle_deg": [87, 130]}, "at_the_core": {"ang_from_the_core's_middle": 0.9, "side": "the extra half-plane's (compressed)", "clean_site's_Voronoi_volume_percent_over_the_crystal's": -8.0, "clean_site's_neighbours": {"As": 3, "B": 1}, "electron's_potential_energy_at_the_clean_site_over_the_far_atoms'_eV": 0.84, "nearest_atoms": "3 B + 4 As at 2.14–2.62 Å", "ang_off_its_site": 0.81, "host_atoms_that_moved_over_0.3_bonds": 0, "Lowdin_charge_e": 0.71, "moment_added_to_the_cell_muB": 0.0, "charge_correction_eV": 0.09, "atoms": ["Ti 0.00 0.00 0.00", "B 0.65 -0.41 -1.99", "B -2.19 -0.57 -0.17", "As 0.65 1.79 1.38", "B -0.36 2.30 -0.41", "As -1.13 -1.28 1.72", "As 2.22 -1.17 0.71", "As -1.20 -1.27 -1.95", "As -2.30 1.55 -0.27", "As 0.62 1.61 -2.20", "B 3.39 -0.55 -0.86", "B 2.56 2.36 1.08", "As 2.36 -1.24 -2.58"]}, "in_the_perfect_crystal": {"nearest_atoms": "4 As at 2.37 Å", "ang_off_its_site": 0.02, "host_atoms_that_moved_over_0.3_bonds": 0, "Lowdin_charge_e": 0.75, "moment_added_to_the_cell_muB": 1.0, "guest's_Hirshfeld_moment_muB": 0.77, "relaxation_volume_from_the_cell's_pressure_ang3": 20.9, "atoms": ["Ti 0.00 0.00 0.00", "As 0.02 2.37 -0.02", "As -2.23 -0.81 0.02", "As 1.13 -0.82 1.92", "As 1.14 -0.79 -1.92", "B -2.98 -0.01 -1.72", "B -0.98 2.81 1.72", "B 0.01 -0.02 3.45", "B 0.02 -0.01 -3.45", "B 3.01 -0.01 1.72", "B 1.02 -2.84 -1.72", "B -3.00 -0.02 1.74", "B -0.98 2.84 -1.74", "B 2.02 2.82 -0.01", "B -1.99 -2.85 0.01", "B 3.03 -0.01 -1.74", "B 1.02 -2.85 1.74"]}}, "notes_on_the_results": {"doubts": ["In r²SCAN the clean cell would itself take up charge at that Fermi level, so the neutral line isn't the true reference there.", "Our DFT code warned of changed_orbitals in r²SCAN."]}, "run_times": ["r²SCAN relaxation of the host alone in the dipole's cell, with a search for lower electronic states, in our DFT code (576 atoms): 33 s on one H100.", "a search of a defect's sites and shapes, with the learned potential PET-MAD, 2 runs (576 atoms): 434 to 444 s each on 16 vCPUs (AMD EPYC 9755).", "r²SCAN relaxation of the defect in the dipole's cell, with a search for lower electronic states, in our DFT code, 12 runs (576 atoms): 35 to 67 s each on one H100.", "relaxations with a learned potential, and not DFT, 8 runs (576 atoms): 3 to 11 s each on one shared H100.", "r²SCAN relaxation of the host after the guest has left, in the dipole's cell, with a search for lower electronic states, in our DFT code, 2 runs (576 atoms): 22 s each on one H100.", "HSE06 single point of the defect in the dipole's cell, with a search for lower electronic states, in our DFT code, 2 runs (576 atoms): 44 to 54 s each on one H100.", "HSE06 single point of the host alone in the dipole's cell, with a search for lower electronic states, in our DFT code (576 atoms): 39 s on one H100.", "r²SCAN relaxation of carriers that the clean core traps, in the dipole's cell, with a search for lower electronic states, in our DFT code, 2 runs (576 atoms): 32 to 42 s each on one H100.", "dielectric-dependent r²SCAN hybrid single point of the defect in the dipole's cell, with a search for lower electronic states, in our DFT code (576 atoms): 57 s on one H100.", "dielectric-dependent r²SCAN hybrid single point of the host alone in the dipole's cell, with a search for lower electronic states, in our DFT code (576 atoms): 48 s on one H100.", "r²SCAN relaxation of the host alone in the perfect supercell, with a search for lower electronic states, in our DFT code (576 atoms): 20 s on one H100.", "r²SCAN relaxation of the defect in the perfect supercell, with a search for lower electronic states, in our DFT code, 14 runs (576 atoms): 32 to 71 s each on one H100.", "HSE06 single point of the defect in the perfect supercell, with a search for lower electronic states, in our DFT code, 5 runs (576 atoms): 44 to 160 s each on one H100.", "HSE06 single point of the host alone in the perfect supercell, with a search for lower electronic states, in our DFT code (576 atoms): 38 s on one H100.", "dielectric-dependent r²SCAN hybrid single point of the defect in the perfect supercell, with a search for lower electronic states, in our DFT code (576 atoms): 146 s on one H100.", "dielectric-dependent r²SCAN hybrid single point of the host alone in the perfect supercell, with a search for lower electronic states, in our DFT code (576 atoms): 47 s on one H100."]}